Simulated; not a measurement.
{"formula": "NiRhPdPt", "space_group": "I-4m2", "property": "magnetic ground state among collinear orders", "method": {"name": "r²SCAN", "program": "dft", "known_error": "On metals of V to Ni other than oxides and halides in our tests, it told rightly whether a magnet has a net moment or is an antiferromagnet in 82 of 96, made strong magnets' net moments 14% too large on average, and gave moments to 13 of 22 that have no magnetic order. Its competing phases and elements may have used any of our builds. Put on one zero, their energies agreed within 0.13 meV per atom in nine of ten, but about one magnetic run in fifty ended in another state."}, "notes": ["The moments are spins alone, and a site's is that within a sphere whose radius is about 0.4 of its atom's shortest bond.", "The values with spin–orbit coupling rest on a further run, with no atom moved and the spins started along c. All the others leave it out.", "Moments that are too large can reverse the polarisation's sign, as they do in iron.", "In our tests r²SCAN made most magnetic metals' net moments too large, a few by over half. A weak moment can be several times too large, and even a large one may not be real.", "The magnetic orders were compared without spin–orbit coupling, which is strong on Rh, and can change which is lowest."], "caution": "Some of these results are doubtful; see the notes after them.", "values": {"magnetic_order": "ferromagnetic", "kind_of_order_is_decided_in_this_method": true, "net_moment_μB_per_formula_unit": 2.85, "magnetisation_T": 0.6, "site_moments_μB": {"Ni": 1.02, "Rh": 1.06, "Pd": 0.41, "Pt": 0.51}, "spin_polarisation_at_fermi_level_percent": -55, "with_spin_orbit": {"sizes_of_spin_moments_μB": {"Ni": 0.99, "Rh": 0.99, "Pd": 0.37, "Pt": 0.46}, "net_spin_moment_μB_per_formula_unit": 2.68}, "without_it_on_the_same_k_points": {"sizes_of_spin_moments_μB": {"Ni": 1.02, "Rh": 1.05, "Pd": 0.4, "Pt": 0.5}, "net_spin_moment_μB_per_formula_unit": 2.83}, "list_of_orders": [{"order": "parallel spins", "energy_meV_per_magnetic_atom": 0}, {"order": "spins opposed in none of the Ni–Ni pairs at 3.81 Å and all of the Ni–Rh pairs at 3.83 Å (0.7 μB on Rh, no moment on Pd and no moment on Pt)", "energy_meV_per_magnetic_atom": 64}, {"order": "spins opposed in half of the Ni–Ni pairs at 3.81 Å (0.1 μB on Rh, no moment on Pd and no moment on Pt)", "energy_meV_per_magnetic_atom": 69}]}, "structure": {"cell": {"a": 3.807, "c": 7.65}, "sites": [["Ni", "2a", 0, 0, 0], ["Rh", "2b", 0, 0, 0.5], ["Pd", "2c", 0, 0.5, 0.25], ["Pt", "2d", 0, 0.5, 0.75]], "relaxed_in": "r²SCAN", "starting_structure": "a calculated one from the Alexandria database"}, "ground_state": {"method": "r²SCAN", "program": "dft", "energy_above_hull_meV_per_atom": 62}, "notes_on_the_results": {"notes": ["By their coarse meshes of k-points, the list's energies can be several meV off.", "The polarisation is averaged over about 0.1 eV, and is negative since it favours the minority spin.", "This is the lowest state found from 25 collinear starts. The list's distances and energies, per Ni or Rh atom, are from rougher runs with fewer k-points, on the structure relaxed from parallel spins. With the two compared states relaxed and with the full k-points, the best other state lies 61 meV per Ni or Rh atom higher. The list leaves out further states, from +82 up."]}}